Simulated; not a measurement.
{"formula": "Cu2SiSe3", "space_group": "Cc", "property": "dielectric response", "method": {"name": "r²SCAN perturbation theory, at 0 K", "program": "dft", "known_error": "In our tests against measurements, in r²SCAN, electronic permittivities over 5, in transition metals' compounds, were typically 16% too high (12 crystals), and static ones under 20 in those compounds were 13% off (10, mostly measured at room temperature)."}, "notes": ["In our tests on crystals that have gaps under 1.5 eV and no Pb or Bi, the electronic permittivity was up to 40% off.", "Our six compounds of Cu had electronic permittivities 15 to 38% too high.", "The indices and the reflectance, at normal incidence, hold well below the gap and above the vibrations, and the polarisability is by Clausius and Mossotti's relation. A single permittivity is a mean over directions, and the single index and the reflectance follow from the mean electronic permittivity. The principal indices are listed lowest first, and the birefringence is their spread.", "Tensors have x along a and y in the plane of a and b, and a Born tensor is that of the atom at its site's listed position, with a row for each direction of the field. An element's sites are numbered in the structure's order.", "The listed frequencies are harmonic, at Γ and transverse, with each degenerate set given once. Stability away from Γ wasn't calculated.", "The static permittivity is for a cell that keeps its shape, so it leaves out any part from a piezoelectric strain.", "The remaining notes are on the crystal's structure and ground state.", "r²SCAN puts Cu's and Ag's filled d levels too high, so such a compound's gap is typically 0.6 to 1.1 eV too narrow, and can close."], "values": {"static_permittivity": 12.3, "electronic_permittivity": 10.3, "ionic_permittivity": 1.94, "refractive_index": 3.21, "principal_refractive_indices": [3.106, 3.179, 3.347], "birefringence": 0.242, "reflectance_below_the_gap": 0.276, "electronic_polarisability_Å3_per_formula_unit": 22.4, "static_permittivity_tensor": [[11.3, 0, -0.7], [0, 11.8, 0], [-0.7, 0, 13.7]], "electronic_permittivity_tensor": [[9.73, 0, -0.35], [0, 10.1, 0], [-0.35, 0, 11.1]], "born_charges_e": [{"site": "Cu1", "mean": 0.85, "tensor": [[0.73, -0.15, 0.07], [0.16, 0.94, -0.01], [-0.02, -0.02, 0.88]]}, {"site": "Cu2", "mean": 0.89, "tensor": [[0.94, -0.08, 0.01], [0.16, 0.79, 0.08], [0.01, -0.27, 0.94]]}, {"site": "Si", "mean": 2.8, "tensor": [[2.8, 0.11, -0.22], [-0.08, 2.68, -0.53], [-0.32, 0.21, 2.93]]}, {"site": "Se1", "mean": -1.46, "tensor": [[-2.06, -0.01, -0.36], [0.09, -1.13, 0.02], [-0.36, -0.03, -1.2]]}, {"site": "Se2", "mean": -1.66, "tensor": [[-0.99, 0.54, 0.3], [0.42, -1.55, -0.83], [0.44, -0.91, -2.44]]}, {"site": "Se3", "mean": -1.42, "tensor": [[-1.43, 0.37, 0.2], [0.32, -1.73, -0.35], [0.25, -0.09, -1.11]]}], "infrared_active_frequencies_cm-1": [53, 54, 56, 65, 78, 80, 91, 98, 102, 116, 137, 147, 151, 159, 162, 168, 174, 187, 188, 195, 198, 200, 205, 206, 209, 212, 213, 290, 345, 366, 387, 429, 429], "permittivity_that_each_adds": [0.01, 0.02, 0.0, 0.01, 0.0, 0.02, 0.07, 0.01, 0.02, 0.04, 0.11, 0.04, 0.0, 0.03, 0.01, 0.0, 0.0, 0.04, 0.03, 0.05, 0.06, 0.01, 0.04, 0.02, 0.0, 0.05, 0.02, 0.62, 0.02, 0.24, 0.06, 0.05, 0.23], "other_optical_frequencies_cm-1": [], "highest_polar_longitudinal_frequency_cm-1": 445}, "structure": {"cell": {"a": 6.676, "b": 11.729, "c": 6.681, "beta": 108.48}, "sites": [["Cu", "4a", 0, 0.0869, 0], ["Cu", "4a", 0.0093, 0.2549, 0.5022], ["Si", "4a", 0.0264, 0.4152, 0.0232], ["Se", "4a", 0.383, 0.4153, 0.1219], ["Se", "4a", 0.3877, 0.0786, 0.1438], ["Se", "4a", 0.388, 0.2417, 0.6259]], "relaxed_in": "r²SCAN", "starting_structure": "a calculated one from the Materials Project"}, "ground_state": {"method": "r²SCAN", "program": "dft", "energy_above_hull_meV_per_atom": 19, "magnetic_order": "none"}, "notes_on_the_results": {"notes": ["Of the 1.94 that the ions add to the mean permittivity, 0.62 comes from the vibration at 290 cm⁻¹ (kinetic energy 76% Si and 24% Se), 0.24 from that at 366 cm⁻¹ (82% Si and 18% Se) and 0.23 from that at 429 cm⁻¹ (83% Si and 17% Se). The lowest vibration that adds 0.1 or more is at 137 cm⁻¹ (66% Cu and 30% Se), and adds 0.11. The polar vibrations' mean frequency, weighted by what each adds and taken over inverse squares, is 209 cm⁻¹. That leaves out those under 91 cm⁻¹, which together add only 0.05.", "The lowest optical vibration's kinetic energy is 57% Cu and 41% Se, and the highest one's 83% Si and 17% Se."]}, "run_times": {"this_property": ["r²SCAN DFPT Γ-point phonons, permittivity and Born charges with their ground state (12 atoms, 180 k-points): 57 min on 16 vCPUs (AMD EPYC)."]}}